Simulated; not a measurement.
{"formula": "Ce8Sb2S15", "space_group": "I4_1cd", "property": "a calculation that gave no result", "of": "relaxed structure and ground state", "method": {"name": "r²SCAN", "program": "VASP 6.6.1", "in_general": "The crystal is relaxed with density functional theory in VASP, a plane-wave PAW code, using r²SCAN, a meta-GGA functional, with spin. DFT starts from a learned potential's guess (PET-MAD or PET-OMat) where that lies near the starting structure, and from the starting structure too where the guess goes far. A few collinear magnetic orders are tried wherever a moment survives, and the relaxation keeps the starting symmetry unless such an order lowers it. All this is at 0 K, for perfectly ordered crystals, without zero-point energy, spin–orbit coupling, a Hubbard U or long-range dispersion forces. VASP gives the energies, forces and stresses, and our own optimiser moves the atoms and the cell, with the stress corrected for the finite cutoff."}, "notes": ["Its times may leave out other runs that it had begun."], "structure": {"relaxed_in": null, "starting_structure": "a measured one from the Crystallography Open Database", "before_relaxation": {"space_group": "I4_1cd", "cell": {"a": 15.787, "c": 19.799}, "sites": [["Ce", "16b", 0.0189, 0.1498, 0], ["Ce", "16b", 0.0196, 0.3455, 0.8804], ["Ce", "16b", 0.1383, 0.2067, 0.248], ["Ce", "16b", 0.1424, 0.3506, 0.0671], ["Sb", "16b", 0.1028, 0.2844, 0.6651], ["S", "8a", 0, 0, 0.0689], ["S", "16b", 0.0235, 0.1714, 0.3612], ["S", "16b", 0.0267, 0.3267, 0.5164], ["S", "16b", 0.0367, 0.3487, 0.1914], ["S", "16b", 0.038, 0.1475, 0.6945], ["S", "16b", 0.1569, 0.1666, 0.1011], ["S", "16b", 0.1589, 0.2464, 0.9411], ["S", "16b", 0.1606, 0.3267, 0.7778]]}}, "notes_on_the_results": {"notes": ["It was stopped before it finished."]}, "run_times": {"this_calculation": ["The learned potential PET-MAD, first guess at the structure, which DFT may not use (100 atoms): 19 s on 4 vCPUs (AMD EPYC).", "VASP, r²SCAN single point, unfinished (100 atoms, 4 k-points, spin-polarised, light settings): 6.0 h on 16 vCPUs (AMD EPYC).", "Together these used 96 vCPU-hours."]}}